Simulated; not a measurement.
{"formula": "Pb2Zr3S8", "space_group": "C2/m", "property": "band gap under pressure", "method": {"name": "r²SCAN+rVV10, from cells of slightly less and more volume with the shape and atoms relaxed, at 0 K", "program": "dft", "known_error": "In our tests of r²SCAN on nine mostly stiff crystals without moments, the gap's dE/d ln V was on average 1.0 eV from the measured one and its dE/dP 7 meV per GPa, though a soft crystal's error per GPa can be many times that."}, "notes": ["The slopes leave out spin–orbit coupling, which can change them."], "caution": "The crystal's structure or ground state is in some doubt; see the notes after the results.", "values": {"gap_slope_with_pressure_meV_per_GPa": -52.8, "gap_slope_with_log_volume_eV": 3.0, "least_direct_gap_slope_with_log_volume_eV": 3.7, "hydrostatic_bulk_modulus_GPa": 56.7}, "structure": {"cell": {"a": 14.096, "b": 7.501, "c": 6.518, "beta": 108.08}, "sites": [["Pb", "4i", 0.2667, 0, 0.8384], ["Zr", "2a", 0, 0, 0], ["Zr", "4h", 0, 0.2609, 0.5], ["S", "4i", 0.1045, 0, 0.3988], ["S", "4i", 0.3855, 0, 0.5468], ["S", "8j", 0.108, 0.2354, 0.8976]], "relaxed_in": "r²SCAN+rVV10", "starting_structure": "a calculated one from the Alexandria database"}, "ground_state": {"method": "r²SCAN+rVV10", "program": "dft", "energy_above_hull_meV_per_atom": 35, "band_gap_eV": 1.25, "band_gap_with_spin_orbit_eV": 1.19, "magnetic_order": "none"}, "notes_on_the_results": {"notes": ["With 2% less and more volume (steps of 0.02 in ln V), and the shape and atoms relaxed, the pressure changes by +1.18 and −1.09 GPa, which is a bulk modulus of 56.7 GPa. Each 1% of volume changes a by 0.42%, b by 0.38% and c by 0.24%, and the angles too.", "The r²SCAN+rVV10 gap changes by −62 meV when squeezed and by +58 meV when stretched, so dE/d ln V is 3.00 eV and dE/dP is −52.8 meV per GPa.", "The least direct gap changes by −76 meV when squeezed and by +72 meV when stretched, so its dE/d ln V is 3.70 eV and its dE/dP is −65.3 meV per GPa.", "The remaining notes are on the crystal's structure and ground state.", "Spin–orbit coupling narrows the gap in r²SCAN+rVV10 little, if at all. In our tests on such compounds of Pb, Bi or Po, that gap was typically 20 to 30% narrower than HSE06's, which may itself be too wide."]}, "run_times": {"this_property": ["r²SCAN+rVV10 relaxation in a fixed cell, 7 runs (13 atoms, 135 k-points): from 11 s (3 steps) to 34 s (6 steps) on 16 vCPUs, summing to 2.3 min.", "r²SCAN+rVV10 single point with band energies, 3 runs (13 atoms, bands at 50 k-points): from 9 s (30 k-points) to 11 s (32 k-points) on 16 vCPUs (Intel Xeon), summing to 31 s.", "Together these used 45 vCPU-minutes."]}}